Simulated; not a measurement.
{"formula": "KLi2As", "space_group": "Pmmn", "property": "spin–orbit splittings at the band edges", "method": {"name": "r²SCAN with spin–orbit coupling", "program": "dft", "known_error": "In our tests on 11 semiconductors with no atom heavier than tellurium, r²SCAN's split-off energies were typically 5% under the measured ones (in Carrier and Wei, arXiv:cond-mat/0403409), while its gaps are usually too narrow, and its spin splittings have had only one test against measurement (Sakano et al., arXiv:1205.3005)."}, "notes": ["The bands, and so the gap, were made self-consistent with spin–orbit coupling, with no atom moved.", "The crystal has an inversion, which with time reversal keeps every level twofold, so no band's spins are split.", "The remaining notes are on the crystal's structure and ground state.", "The gap in r²SCAN is typically 20 to 30% too narrow, by our tests."], "values": {"r²SCAN_gap_without_the_coupling_eV": 1.2, "r²SCAN_gap_with_the_coupling_eV": 1.19, "valence_top_at": "Γ", "conduction_bottom_at": "Γ", "valence_spin_splitting_meV": 0, "valence_spin_splitting_coefficient_α_eV_Å": 0, "conduction_spin_splitting_meV": 0, "conduction_spin_splitting_coefficient_α_eV_Å": 0}, "structure": {"origin_choice": 2, "cell": {"a": 4.444, "b": 6.676, "c": 6.271}, "sites": [["K", "2a", 0.25, 0.25, 0.0989], ["Li", "4e", 0.25, 0.0546, 0.596], ["As", "2b", 0.25, 0.75, 0.3385]], "relaxed_in": "r²SCAN", "starting_structure": "a calculated one from the Materials Project"}, "ground_state": {"method": "r²SCAN", "program": "dft", "energy_above_hull_meV_per_atom": 0, "magnetic_order": "none"}, "notes_on_the_results": {"notes": ["Without the coupling, neither edge is a threefold level that lies clear of the other bands, so no split-off energy is given."]}, "run_times": {"this_property": ["r²SCAN+SOC single point with band energies (8 atoms, 48 k-points, with a search for the band edges over many further k-points): 8 s on 16 vCPUs (AMD EPYC)."]}}